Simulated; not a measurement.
{"formula": "CsHTe", "space_group": "Amm2", "property": "relaxed structure and formation energy", "method": {"name": "r²SCAN+rVV10", "program": "dft"}, "notes": ["A learned potential took the relaxation's first steps, and DFT finished it. No distortion of lower symmetry was looked for, except any that an order of spins or orbitals brings, so the crystal may be unstable against one.", "The values with spin–orbit coupling rest on a further run, with no atom moved. All the others leave it out.", "The hull is built from a list of measured and predicted phases of these elements, in the same method. Most of those were relaxed by a learned potential and then loosely by DFT, which in a few left the potential's cell as it was.", "The formation energy leaves out zero-point energy, which matters with so much hydrogen.", "A label such as Cs1 counts that element's sites, in the structure's order.", "The formation energy is relative to bcc Cs, H₂ molecules and trigonal Te.", "Without spin–orbit coupling, a narrow gap in r²SCAN+rVV10 of a compound of Sb, Te, Hg or Tl can be too wide as well as too narrow.", "With spin–orbit coupling a gap in r²SCAN+rVV10 is usually too narrow, so it needn't be nearer the real one than the gap without."], "values": {"formation_energy_eV_per_atom": -0.724, "energy_above_hull_meV_per_atom": 12, "cohesive_energy_eV_per_atom": 2.6, "band_gap_eV": 0.77, "gap_is_direct": false, "least_direct_gap_eV": 1.11, "density_g_per_cm3": 4.16, "volume_Å3_per_atom": 34.79, "magnetic_order": "none", "formation_energy_with_spin_orbit_eV_per_atom": -0.722, "band_gap_with_spin_orbit_eV": 0.66, "least_direct_gap_with_spin_orbit_eV": 0.93, "dimensions_of_bonding": 3, "is_polar": true, "nearest_neighbours_Å": {"H–H": 0.75, "Te–Te": 2.81, "Cs–H": 3.24}, "neighbours": {"Cs1": "4 H (2 at 3.24 and 2 at 3.39 Å) and 6 Te (4 at 3.97 and 2 at 3.98 Å)", "Cs2": "4 H at 3.27 Å and 6 Te (4 at 3.79 and 2 at 3.80 Å)", "H": "1 H at 0.75 Å and 4 Cs (1 at 3.24, 2 at 3.27 and 1 at 3.39 Å)", "Te": "1 Te at 2.81 Å and 6 Cs at 3.79 to 3.98 Å"}, "lowest_mixture_of_other_formulas": [{"formula": "Cs2Te2", "space_group": "Pbam", "share_of_atoms": 0.667, "formation_energy_eV_per_atom": -1.103, "structure_is_from": "the Materials Project"}, {"formula": "H2", "space_group": "I4/mmm", "share_of_atoms": 0.333, "formation_energy_eV_per_atom": -0.004, "structure_is_from": "the Materials Project"}], "energy_above_that_mixture_meV_per_atom": 12}, "structure": {"cell": {"a": 6.466, "b": 6.083, "c": 10.614}, "sites": [["Cs", "2a", 0, 0, 0], ["Cs", "2b", 0.5, 0, 0.3346], ["H", "4d", 0, 0.0618, 0.3034], ["Te", "4c", 0.2826, 0, 0.6673]], "relaxed_in": "r²SCAN+rVV10", "before_relaxation": {"source": "a calculated one from the Alexandria database", "space_group": "Amm2", "cell": {"a": 6.495, "b": 6.154, "c": 10.797}, "sites": [["Cs", "2a", 0, 0, 0], ["Cs", "2b", 0.5, 0, 0.3358], ["H", "4d", 0, 0.0617, 0.2993], ["Te", "4c", 0.281, 0, 0.668]]}}, "notes_on_the_results": {"notes": ["Another structure of this formula, one built by analogy with a form of CsHS, in space group I4/m, lies 12 meV per atom above the crystal.", "The relaxed crystal is itself among the listed phases, one from Alexandria.", "No moments survive from a start with parallel spins.", "The band gap is indirect, from the zone-boundary point k = (0, 0, 1) to a point near k = (0.5, 0.31, 0.02). The least direct gap lies at a point near k = (0.5, 0.63, 0.04). Here k is in the reciprocal axes of the conventional cell."], "on_the_method": {"known_error": "On compounds with a large volume per atom in our tests, it missed measured formation enthalpies by 0.06 eV per atom and volumes by 1.7% on average. Its competing phases and elements may have used any of our builds. Put on one zero, their energies agreed within 0.13 meV per atom in nine of ten, but about one magnetic run in fifty ended in another state."}}, "run_times": {"relaxation_and_ground_state": ["The learned potential PET-MAD, first guess at the structure, which DFT may not use (6 atoms): 12 s on 4 vCPUs (AMD EPYC).", "r²SCAN+rVV10 single point, 2 runs (6 atoms): 6 s (72 k-points) and 8 s (48 k-points, spin-polarised) on 4 vCPUs (AMD EPYC).", "r²SCAN+rVV10 relaxation (6 atoms, 96 k-points, 7 steps): 16 s on 4 vCPUs (AMD EPYC).", "r²SCAN+rVV10 relaxation (6 atoms, 180 k-points, 2 steps): 5 s on 16 vCPUs (AMD EPYC).", "r²SCAN+rVV10 single point with band energies (6 atoms, 5×5×5 k-mesh, bands at 122 k-points): 18 s on 16 vCPUs (Intel Xeon).", "r²SCAN+rVV10 single point with band energies, 2 runs (6 atoms, 5×5×5 k-mesh): 11 s (bands at 40 k-points) and 13 s (bands at 64 k-points) on 4 vCPUs (AMD EPYC).", "r²SCAN+rVV10+SOC single point with band energies, 2 runs (6 atoms, 72 k-points): 5 s (bands at 12 k-points) and 18 s (with a search for the band edges over many further k-points) on 16 vCPUs.", "Together these used 17 vCPU-minutes."]}}